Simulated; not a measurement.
{"fragment": "AlI3", "formula": "AlI3", "covered_by": "CH3CH(CH3)O*, 5 in the cell, or 3.7 a nm²", "face": "γ-TiAl(110)", "about": "Part of a network of reactions for the thermal atomic layer deposition of TiAl on itself. The slab was cut from the crystal at rev-vdW-DF2's lattice (a = 2.808, c = 4.064 Å), and is 8.4 Å thick, with its lowest 57% of atoms held and Al outermost. Its indices are those of the usual four-atom cell, whose a is √2 times that one. In rev-vdW-DF2 it had the lowest surface energy, by only 1 to 3%, of 8 endings of 5 low-index faces that aren't polar, each in its smallest cell, at chemical potentials midway between those of the film's equilibria with its two neighbouring solids. In rev-vdW-DF2's tests of this slab with Cl, CO and an adatom, a finer k-mesh than the energies' moved an energy of adsorption by up to 0.02 eV (1.3%), a wider cell (where the site was the same) by 0.02 eV (1.4%), and more held layers by 0.09 eV (6.0%), where the percentages are of those energies' mean size. The film is taken to be this form of the crystal, though it may grow in another, or be amorphous. The clean slab has no moment in rev-vdW-DF2, but r²SCAN+rVV10 has a magnetic state that is 5 meV an atom lower, which isn't used.", "method": "Plane-wave PAW DFT in our DFT code. rev-vdW-DF2 made the structures and vibrations, from starts that learned potentials proposed, and r²SCAN+rVV10, optB88-vdW and RPBE are single points on those structures. optB88-vdW is close kin to rev-vdW-DF2, so their agreement shows little. RPBE has no dispersion, so it binds large fragments too weakly, to the slab and to each other. A star marks what is adsorbed. Energies are electronic, with no zero-point energy unless they say so. PET-MAD ran with D3 dispersion. The slab is Al48Ti36, with its lowest 48 atoms held, in a cell of 1.37 nm² by 27.5 Å, with a dipole correction. Its k-mesh is 2×2 shifted for structures and 3×3 for energies, which are extrapolated from a Gaussian smearing of 0.2 eV. Each energy had a search for lower electronic states. rev-vdW-DF2's also tested for a magnet, and the other methods have spin only where it found one. In a bond or a structure the slab's atoms are marked (s) and the layer's (l), and z is from the slab's highest atom under the layer alone. Atoms count as bonded within 1.22 times the sum of their covalent radii plus 0.1 Å, and hollows of different stacking aren't told apart. Wavenumbers are with the slab held still, so by the reduced mass the stretch of a bond to one of its atoms is too low, by up to about half where that atom is much the lighter. The layer is held still too, so the stretch of a heavy atom's bond to one of its light atoms can be several times too low. The layer's copies are spectators, and whatever the equation names is added to them. Every structure has that same count, which stay whole on the slab but are arranged anew, and its energy is taken against the layer alone, as its own search arranged it, which needn't be the lowest way. What is added can squeeze the spectators into the rest of a small cell, which can cost more than on a wide face at this coverage. Only a metal atom that is added, bare or in a complex, may bond to spectators, and not if one of its ligands is their like. Any other bond to one counts as another species, and so as another step. Whether such a layer would form, or last at a process's temperature, isn't tested here.", "the_layer_alone_in_rev-vdW-DF2": {"copies_by_their_bonds": {"O to 2 Al": 5}}, "known_errors": ["Against 9 binding energies of H, O and small molecules on Ru, Rh and Ir, derived from measurements, the mean absolute error was 0.33 eV (29% of the mean size) in rev-vdW-DF2, 0.49 (43%) in r²SCAN+rVV10, 0.33 (29%) in optB88-vdW and 0.29 (25%) in RPBE. In rev-vdW-DF2, all of them were too strong. RPBE's error is mostly that of NH₃ and two alkanes, which it binds too weakly or not at all. In rev-vdW-DF2, 7 differences between them of over 0.2 eV (0.61 on average) were 25% off, and 100% had the right sign. So rev-vdW-DF2 missed our pass mark (0.2 eV and 25%, with differences under 50% off and 85% right in sign). Trends between faces are barely tested. No measured case had a halogen, a precursor or a large ligand, or was on Mo or a compound.", "In all 26 whole reactions that were checked against tabulated enthalpies (of metal halides, carbonyls and RuO₄), all four methods put the way from the gaseous precursor to the film too far uphill, by a mean 1.6 to 1.9 eV a molecule (47% to 57% of the mean size). Their spread doesn't show this error, and how it's shared among the steps is unknown.", "That check is of clean faces. Among spectators only two values were checked, water's binding among O on Ru and CO's barrier to burning among O on Rh (with 0.44 of a layer, against the measured 0.5), and the mean absolute error was 0.18 eV (20% of the mean size) in rev-vdW-DF2, 0.33 (37%) in r²SCAN+rVV10, 0.18 (21%) in optB88-vdW and 0.27 (30%) in RPBE. These are too few for a pass.", "A lower arrangement may exist. A fragment that is no step's reactant has seldom had such a start.", "Of 161 random states and tops on covered faces, a search twice as long from another seed found one lower by over 0.1 eV for 29 (18%), by 1.12 eV at most, and only a higher one for 25. It found one for 1 of the 2 that had none.", "In 14 random cases with no spin in the narrower cells, VASP's r²SCAN+rVV10 gave the saddles' heights over their two ends within 0.008 eV of this program's on average (1.0% of their mean size), and 0.04 eV at worst."], "search": "The learned potential PET-MAD relaxed 56 starts, and then 48 changes to the lowest. The starts brought the free molecule down onto the layer or into a hole in it, or took its poses from the clean face, so a lower form may lie behind a barrier. Some were set aside, as it broke up (9 starts). Another learned potential relaxed the lowest again. DFT relaxed 7 of the proposed structures.", "reaction": "AlI3(g) → AlI3*", "its_energy_eV": {"covered": {"rev-vdW-DF2": -0.79, "r²SCAN+rVV10": -0.99, "optB88-vdW": -0.9, "RPBE": 1.92, "range": "2.91 eV, 253% of their mean size (0.20 eV without RPBE)", "signs": "differ, but only by RPBE's"}}, "in_rev-vdW-DF2": {"bonded": "Al to 4 Al and 1 Ti; I to 1 Al (×2)", "bonds_to_the_slab_Å": {"Al1–Ti(s)": [2.66], "Al1–Al(s)": [2.88, 2.9, 2.91, 2.92], "I2–Al(s)": [2.8], "I4–Al(s)": [2.81]}, "own_bonds_Å": {"Al1–I2": 2.8, "Al1–I3": 2.64, "Al1–I4": 2.8}, "bader_charge_e": -1.2, "bader_charges_e": {"Al1": 0.88, "I2": -0.7, "I3": -0.68, "I4": -0.7}, "work_function_eV": {"the_layer_alone": 2.9, "with_it": 3.83}, "to_the_nearest_spectators_Å": ["I3–H(l) 2.83", "I3–H(l) 2.87", "I3–H(l) 2.95"], "structure_Å": "Al1 0.00 0.00 1.36; I2 -1.78 -1.60 2.81; I3 -0.29 1.92 3.15; I4 2.16 -1.04 2.81; Ti(s) -0.02 0.00 -1.30; Al(s) 2.07 1.40 -0.15; Al(s) -2.10 1.41 -0.08; Al(s) -2.11 -1.45 0.04; Al(s) 2.18 -1.37 0.02; H(l) -2.57 3.59 3.01; H(l) 2.27 2.97 2.40; H(l) -0.30 4.81 2.58"}, "notes": ["On the clean face it relaxed to AlI2* + I*."], "doubts": ["Some of these results are doubtful; see the notes after them."], "notes_on_the_results": {"doubts": ["AlI3*, with the layer, moves an atom of the slab by about 1.07 Å, so it doesn't simply lie on the face as that was cut.", "On PET-MAD 9 of 56 starts of AlI3* broke up, so it may split where it reaches the slab, as most of those starts put it in a ready hole in the layer. Its state is only the lowest that stayed whole."]}, "run_times": ["a search for a fragment's layers with the learned potential PET-MAD (216 atoms): 9,014 s on 16 vCPUs (AMD EPYC).", "anneals by molecular dynamics, and relaxations with a learned potential, and not DFT (139 atoms): 135 s on one shared H100.", "relaxations with a learned potential, and not DFT, 2 runs (139 to 143 atoms): 2 to 3 s each on one shared H100.", "rev-vdW-DF2 relaxation of a slab in our DFT code, 12 runs (139 to 143 atoms): 108 to 370 s each on 16 vCPUs (AMD EPYC, Intel Xeon).", "rev-vdW-DF2 single point on a slab in our DFT code, with a search for lower electronic states, 4 runs (139 to 143 atoms): 36 to 1,014 s each on 16 vCPUs (AMD EPYC, Intel Xeon).", "a search for a fragment's poses with the learned potential PET-MAD (88 atoms): 600 s on 16 vCPUs (AMD EPYC).", "a search for a fragment's poses among spectators with the learned potential PET-MAD (143 atoms): 1,329 s on 16 vCPUs (AMD EPYC).", "r²SCAN+rVV10 single point on a slab in our DFT code, with a search for lower electronic states, 2 runs (139 to 143 atoms): 290 to 322 s each on 16 vCPUs (AMD EPYC, Intel Xeon).", "optB88-vdW single point on a slab in our DFT code, with a search for lower electronic states, 2 runs (139 to 143 atoms): 89 to 110 s each on 16 vCPUs (AMD EPYC, Intel Xeon).", "RPBE single point on a slab in our DFT code, with a search for lower electronic states, 2 runs (139 to 143 atoms): 66 to 79 s each on 16 vCPUs (AMD EPYC, Intel Xeon).", "rev-vdW-DF2 force constants of an adsorbate by finite differences in our DFT code (143 atoms): 895 s on 16 vCPUs (Intel Xeon).", "rev-vdW-DF2 relaxation with a molecule's height held in our DFT code, with the learned potential PET-MAD choosing the steps (143 atoms): 360 s on 16 vCPUs (AMD EPYC)."]}